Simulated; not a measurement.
{"title": "Ligand's decomposition on a metal, on bare Al(111): first OH is adsorbed alone; and in this step it breaks at its O–H bond", "sort": "ligand's decomposition on a metal", "process": "Steps of this sort occur in chemical vapour and atomic layer deposition. These molecules and this surface are one of many combinations that were calculated for comparison, and need not be a working process.", "equation": "OH* → O* + H*", "notation": "A star marks what is bound to the surface.", "surface": "bare Al(111), carrying the product of H₂O → OH* + H", "molecules": ["H₂O, water"], "series": [{"series": "on several surfaces: first OH is adsorbed alone; and in this step it breaks at its O–H bond", "what_changes": "the surface", "here": "bare Al(111)"}], "method": {"slab": "The slab was cut from the bulk crystal, with 4 atomic layers. The lowest 2 are held at the bulk's places. The cell has r²SCAN+rVV10's own lattice constants. For this record DFT relaxed all but the 32 held atoms of the slab's 66 (Al₆₄HO), in a periodic cell of 11.28 by 11.28 Å at 120° (1.10 nm²) that is 22.5 Å high.", "dft": "Plane-wave PAW DFT in our DFT code, with a cutoff of 540 eV (around which the plane waves fade out), a 3×3 mesh of k-points centred on Γ, Gaussian smearing of 0.2 eV and a dipole correction. Structures were converged on r²SCAN+rVV10's own forces, to 0.03 eV/Å unless a doubt says otherwise, by our optimiser, in which a learned potential only chooses the next point. Each energy is then a single point with a search for lower electronic states, magnetic ones included. The values in rev-vdW-DF2 and RPBE are such single points on r²SCAN+rVV10's structures, and not those methods' own minima or saddles. RPBE has no dispersion term, so can put a state that dispersion binds, as it does a large adsorbed molecule, far too high.", "search": "Paths were searched with the potential PET-MAD (PET-MAD-S 1.6, learned from r²SCAN without spin), with D3(BJ) added. From 3 choices of reacting atoms it relaxed 191 poses with the bonds half made, tried to climb from 3 of them to saddles, and drove the bonds from 20 other starts, and found 23 paths, repeats included. The choices were of these sorts: with the ligand's H brought to an Al atom bonded to several Al and one O; with the ligand's H brought to an Al atom bonded to several Al. A second learned potential made 119 further searches for saddles. 2 of the lowest paths were then tried in DFT. The record gives one that runs downhill from the gas if there is one, and otherwise the lowest, preferring those without side reactions. Each saddle has a negative curvature in DFT, and was followed down on both sides. A lower path, or another reaction altogether, may exist.", "zero_point_terms": "They are harmonic, from the vibrations of 5 atoms at and around the reacting bonds, with all the others held. Each is for r²SCAN+rVV10's own states, and needn't suit a method whose value is between others.", "warnings": "The optimiser's points go through the program's interface for dynamics, which can warn of a trajectory's energy whenever the search jumps to an unrelated structure. A real change of electronic state at a given structure shows against its single point, and is then listed as a doubt."}, "known_errors": ["This sort of step hasn't been checked against measurements. Where 17 of our saddles' energies from the gas were set against experiments, mostly for small molecules on silicon and metals, r²SCAN+rVV10 was off by 0.38 eV on average (70% of their mean size), and too low in 16. On the same structures the error was 0.30 eV (55%) in rev-vdW-DF2, 0.28 eV (51%) in RPBE.", "In 97 random steps of this kind, searched with one potential, a second search with twice the tries found a path more than 0.1 eV lower, or one with no barrier, in 16, where barriers averaged 0.9 eV. Three slower ones hadn't ended, and neither search can find a mechanism that wasn't among its routes.", "On our structures, mostly of non-metals, VASP's single points repeated 133 of r²SCAN+rVV10's barriers to 0.008 eV on average (1% of their mean size), and 159 reaction energies to 0.012 eV (1%). A finer k-mesh moved such values by under 0.01 eV on average (under 1%), and by 0.17 eV at most.", "Energies are electronic ones, extrapolated to no smearing, with no zero-point, thermal or entropy terms and no spin–orbit coupling. They hold for this slab and coverage, and the slab's size wasn't varied for this case."], "reacting_bonds": {"site_and_mechanism": "with the ligand's H brought to an Al atom bonded to several Al", "bonds_to_break": ["O65–H66"], "pairs_that_the_search_drew_together": ["H66–Al63"], "bonds_free_to_break_or_stay": ["O65–Al51", "O65–Al62"]}, "outcome": "One saddle was found on the path.", "values": [{"quantity": "barrier", "definition": "The energy of the saddle less that of the surface before the step.", "eV": {"r²SCAN+rVV10": 0.89, "rev-vdW-DF2": 0.79, "RPBE": 0.91}, "agreement": "The slab's 2 methods with dispersion span 0.10 eV, or 11% of r²SCAN+rVV10's value.", "zero_point_term_to_add_eV": {"r²SCAN+rVV10": -0.18}}, {"quantity": "reverse barrier", "definition": "The energy of the saddle less that of the path's end.", "eV": {"r²SCAN+rVV10": 1.43, "rev-vdW-DF2": 1.32, "RPBE": 1.28}, "agreement": "The slab's 2 methods with dispersion span 0.11 eV, or 8% of r²SCAN+rVV10's value.", "zero_point_term_to_add_eV": {"r²SCAN+rVV10": -0.04}}, {"quantity": "reaction energy", "definition": "The energy of the path's end less that of the surface before the step. It's negative where the step releases energy. The product is the minimum in which this path ends, and may not be the lowest.", "eV": {"r²SCAN+rVV10": -0.55, "rev-vdW-DF2": -0.54, "RPBE": -0.37}, "agreement": "The slab's 2 methods with dispersion agree on the sign, and span 0.01 eV, or 2% of r²SCAN+rVV10's value. RPBE, without dispersion, has the same sign as r²SCAN+rVV10.", "zero_point_term_to_add_eV": {"r²SCAN+rVV10": -0.14}}, {"quantity": "reaction energy to the lowest product found", "definition": "The same equation's energy, to the lowest product of a separate search over sites and conformers, which a learned potential proposed and DFT relaxed. No path to that product was calculated. This case's series take this value. Its route or site, before it relaxed: with the ligand's H brought to an Al atom bonded to several Al and one O. In it O65 is bonded to Al62, Al51 and Al63; H66 is bonded to Al62, Al58 and Al57.", "eV": {"r²SCAN+rVV10": -0.98, "rev-vdW-DF2": -0.9, "RPBE": -0.72}, "agreement": "The slab's 2 methods with dispersion agree on the sign, and span 0.08 eV, or 8% of r²SCAN+rVV10's value. RPBE, without dispersion, has the same sign as r²SCAN+rVV10."}], "rate_constants": {"about": "log₁₀ of rates in s⁻¹ over one saddle at one site, by harmonic transition-state theory. Each takes its method's energies, and r²SCAN+rVV10's quantum vibrations of the atoms that the zero-point terms cover, with those under 50 cm⁻¹ raised to that. The spread is that of the methods with dispersion. It isn't the whole error, since tunnelling, other paths, anharmonic motion and the other atoms' entropy are left out. None is given where a barrier is too low for the theory, or from a molecule that the method binds by under 3kT. They haven't been checked against measurements, and aren't rates of growth or etching.", "tables": [{"of": "From the surface before the step over the saddle.", "rates": [{"celsius": 100, "log10_per_second": {"r²SCAN+rVV10": 3.2, "rev-vdW-DF2": 4.6, "RPBE": 2.9}, "spread_in_decades": 1.4}, {"celsius": 200, "log10_per_second": {"r²SCAN+rVV10": 5.3, "rev-vdW-DF2": 6.4, "RPBE": 5.0}, "spread_in_decades": 1.1}, {"celsius": 300, "log10_per_second": {"r²SCAN+rVV10": 6.7, "rev-vdW-DF2": 7.5, "RPBE": 6.4}, "spread_in_decades": 0.8}, {"celsius": 400, "log10_per_second": {"r²SCAN+rVV10": 7.6, "rev-vdW-DF2": 8.4, "RPBE": 7.4}, "spread_in_decades": 0.8}]}, {"of": "Backwards from the path's end over the saddle.", "rates": [{"celsius": 100, "log10_per_second": {"r²SCAN+rVV10": -6.0, "rev-vdW-DF2": -4.6, "RPBE": -4.0}, "spread_in_decades": 1.4}, {"celsius": 200, "log10_per_second": {"r²SCAN+rVV10": -2.0, "rev-vdW-DF2": -0.9, "RPBE": -0.5}, "spread_in_decades": 1.1}, {"celsius": 300, "log10_per_second": {"r²SCAN+rVV10": 0.6, "rev-vdW-DF2": 1.5, "RPBE": 1.9}, "spread_in_decades": 0.9}, {"celsius": 400, "log10_per_second": {"r²SCAN+rVV10": 2.4, "rev-vdW-DF2": 3.2, "RPBE": 3.5}, "spread_in_decades": 0.8}]}]}, "states": {"about": "All of these are r²SCAN+rVV10's, unless a key names another method. An atom's number is its place in the cell, and a bonded neighbour is any atom within about 1.3 times the sum of the covalent radii, which at a saddle can be a mere contact. Energies count from the surface before the step, with any arriving gas far away. An imaginary wavenumber is from DFT's curvature along a direction that the optimiser's model gave, so its size is a lower limit. Stiff vibrations are the harmonic ones above 1300 cm⁻¹, of the atoms around the reacting bonds alone. Bader's charges are left out where their basins were doubtful, and on a slab with covalent bonds between like atoms, where their signs can mislead. Löwdin's are on another scale, and are too positive by the electrons that their orbitals miss, as their mean shows. The dipole is the whole cell's, and is positive where its positive end is on top.", "in_order": [{"state": "the surface before the step", "is": "a minimum", "energy_eV": 0.0, "lengths_Å": {"O65–H66": 0.97, "H66–Al63": 2.89, "O65–Al51": 1.91, "O65–Al62": 1.91}, "stiff_vibrations_per_cm": [3688], "bonded_neighbours_Å": {"Al51": "O65 1.91, 9 Al at 2.76 to 3.07", "Al62": "O65 1.91, 9 Al at 2.76 to 3.07", "Al63": "9 Al at 2.66 to 3.07", "O65": "H66 0.97, Al62 1.91, Al51 1.91", "H66": "O65 0.97"}, "loewdin_charges_e": {"Al51": 0.35, "Al62": 0.35, "Al63": -0.02, "O65": -0.72, "H66": 0.42, "mean of all atoms": 0.05}, "work_function_eV": 3.86, "dipole_e_Å": 0.18}, {"state": "the path's start", "is": "a minimum", "energy_eV": 0.0, "lengths_Å": {"O65–H66": 0.97, "H66–Al63": 2.85, "O65–Al51": 1.91, "O65–Al62": 1.91}}, {"state": "the saddle", "is": "a saddle", "energy_eV": 0.89, "lengths_Å": {"O65–H66": 1.41, "H66–Al63": 1.77, "O65–Al51": 1.8, "O65–Al62": 1.8}, "imaginary_wavenumber_per_cm": 1381, "bonded_neighbours_Å": {"Al51": "O65 1.80, 8 Al at 2.72 to 2.93", "Al62": "O65 1.80, 8 Al at 2.72 to 2.93", "Al63": "H66 1.77, Al59 2.65, Al64 2.65, Al47 2.73, Al58 2.83, Al52 2.83, Al46 2.94, Al35 2.94", "O65": "Al51 1.80, Al62 1.80", "H66": "Al63 1.77"}, "loewdin_charges_e": {"Al51": 0.45, "Al62": 0.45, "Al63": -0.06, "O65": -0.74, "H66": 0.13, "mean of all atoms": 0.05}, "work_function_eV": 4.23, "dipole_e_Å": -0.05}, {"state": "the path's end", "is": "a minimum", "energy_eV": -0.55, "lengths_Å": {"O65–H66": 2.79, "H66–Al63": 1.62, "O65–Al51": 1.83, "O65–Al62": 1.83}, "stiff_vibrations_per_cm": [1710], "bonded_neighbours_Å": {"Al51": "O65 1.83, 9 Al at 2.73 to 3.05", "Al62": "O65 1.83, 9 Al at 2.73 to 3.05", "Al63": "H66 1.62, 9 Al at 2.73 to 2.98", "O65": "Al62 1.83, Al51 1.83, Al50 1.85", "H66": "Al63 1.62"}, "loewdin_charges_e": {"Al51": 0.44, "Al62": 0.44, "Al63": 0.04, "O65": -0.8, "H66": -0.13, "mean of all atoms": 0.05}, "work_function_eV": 4.22, "dipole_e_Å": -0.05, "other_bonds_since_the_reactants": "Al50–O65 formed"}]}, "structures": {"about": "Positions in Å of the reacting groups and the atoms that hold them, with the vacuum along +z. The slab is periodic in its plane, so two bonded atoms may be printed a cell apart. The minima and saddles are r²SCAN+rVV10's.", "the path's start": "Al50 4.35 -0.88 12.81; Al51 2.87 1.63 12.99; Al62 1.43 -0.86 12.99; Al63 -0.20 1.74 12.77; O65 2.04 0.45 14.25; H66 1.43 0.80 14.91", "the saddle": "Al50 4.33 -0.87 12.81; Al51 2.90 1.64 12.97; Al62 1.44 -0.89 12.97; Al63 -0.30 1.80 12.97; O65 2.04 0.45 14.01; H66 0.82 1.15 14.17", "the path's end": "Al50 4.26 -0.83 12.89; Al51 2.86 1.74 12.91; Al62 1.34 -0.90 12.91; Al63 -0.11 1.69 13.08; O65 2.77 0.03 13.57; H66 0.51 1.34 14.54"}, "run_times": ["search for the lowest product with the learned potential PET-MAD and D3(BJ), 2 runs (66 to 67 atoms): 159 to 205 s each on 16 vCPUs (AMD EPYC).", "first guesses at the step's saddles with the learned potential PET-MAD and D3(BJ), 2 runs (66 to 67 atoms): 118 to 248 s each on 16 vCPUs (AMD EPYC).", "relaxations with a learned potential, and not DFT, 2 runs (66 atoms): 9 to 14 s each on one shared H100.", "checks of the proposed structures with the learned potential PET-MAD and D3(BJ), 3 runs (66 to 67 atoms): 21 to 39 s each on 8 vCPUs (AMD EPYC, Intel Xeon).", "r²SCAN+rVV10 relaxation in our DFT code, with the learned potential PET-MAD choosing the steps, 9 runs (64 to 66 atoms): 30 to 165 s each on 16 vCPUs (AMD EPYC, Intel Xeon).", "r²SCAN+rVV10 single point in our DFT code, with a search for lower electronic states, 12 runs (64 to 66 atoms): 93 to 331 s each on 16 vCPUs (AMD EPYC, AMD EPYC 9755, Intel Xeon).", "r²SCAN+rVV10 relaxation of a molecule in our DFT code, with the learned potential PET-MAD choosing the steps (3 atoms): 12 s on 8 vCPUs (AMD EPYC).", "r²SCAN+rVV10 single point of a molecule in our DFT code, with a search for lower electronic states (3 atoms): 15 s on 8 vCPUs (AMD EPYC).", "search for the step's paths with the learned potential PET-MAD and D3(BJ) (66 atoms): 758 s on 16 vCPUs (AMD EPYC).", "searches for saddles and their ends with a learned potential, and not DFT, 3 runs (66 atoms): 2 to 42 s each on one shared H100.", "turning groups about their bonds, with no energies: 2 s on 4 vCPUs (AMD EPYC).", "r²SCAN+rVV10 search for saddles and their ends in our DFT code, with the learned potential PET-MAD choosing the steps (66 atoms): 452 s on 16 vCPUs (AMD EPYC).", "rev-vdW-DF2 single point in our DFT code, with a search for lower electronic states, 2 runs (66 atoms): 122 to 191 s each on 16 vCPUs (Intel Xeon).", "RPBE single point in our DFT code, with a search for lower electronic states, 2 runs (66 atoms): 99 to 132 s each on 16 vCPUs (Intel Xeon, Intel Xeon 6975P-C).", "rev-vdW-DF2 single points on 2 structures in our DFT code, with a search for lower electronic states (66 atoms): 507 s on 16 vCPUs (Intel Xeon).", "RPBE single points on 2 structures in our DFT code, with a search for lower electronic states (66 atoms): 200 s on 16 vCPUs (AMD EPYC 9755).", "r²SCAN+rVV10 force constants by finite differences in our DFT code, 3 runs (66 atoms): 397 to 610 s each on 16 vCPUs (Intel Xeon, Intel Xeon 6975P-C)."]}